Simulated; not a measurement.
{"formula": "BiTeO4", "space_group": "C2", "property": "effective masses", "method": {"name": "r²SCAN without spin–orbit coupling or phonons, as the bare bands' conductivity masses, averaged over each edge's carriers at 300 K", "program": "The DFT code and BoltzTraP2 26.3.1", "known_error": "Without spin–orbit coupling, masses in compounds of Tl, Pb, Bi, Po or At can be far off, and in our tests on two lead chalcogenides were about four times the measured ones or more."}, "notes": ["A carrier's mass is the harmonic mean over directions.", "The distance to the next band is the least at one k-point, among the states within 0.1 eV of the edge.", "Spin–orbit coupling on its heavy atoms can change the masses markedly.", "Coordinates of k are in the reciprocal axes of the conventional cell.", "The remaining notes are on the crystal's structure and ground state.", "With spin–orbit coupling a gap in r²SCAN is usually too narrow, so it needn't be nearer the real one than the gap without."], "values": {"electron_mass_mₑ": 0.88, "electron_masses_by_direction_mₑ": {"at 13° from a": 0.45, "at 13° from the normal to the ab plane": 1.4, "along b": 1.9}, "electron_density_of_states_mass_mₑ": 1.0, "effective_density_of_conduction_states_at_300_K_per_cm3": 2.6e+19, "conduction_bottom_at": "zone-boundary point k = (1, 0, 0)", "distance_to_the_next_conduction_band_eV": 0.2, "hole_mass_mₑ": 1.4, "hole_masses_by_direction_mₑ": {"along a": 0.73, "along b": 2.2, "normal to the ab plane": 3.9}, "hole_density_of_states_mass_mₑ": 3.6, "effective_density_of_valence_states_at_300_K_per_cm3": 1.7e+20, "valence_top_at": "zone-boundary point k = (0.5, 0.5, −0.5)", "distance_to_the_next_valence_band_eV": 0.08}, "structure": {"cell": {"a": 12.788, "b": 5.608, "c": 10.306, "beta": 114.56}, "sites": [["Bi", "2a", 0, 0, 0], ["Bi", "2b", 0, 0.0673, 0.5], ["Bi", "4c", 0.2251, 0.5085, 0.0986], ["Te", "4c", -0.0006, 0.552, 0.2493], ["Te", "4c", 0.2328, 0.6301, 0.6354], ["O", "4c", 0.0685, 0.767, 0.4058], ["O", "4c", 0.0784, 0.331, 0.9065], ["O", "4c", 0.1003, 0.6675, 0.1662], ["O", "4c", 0.0989, 0.3019, 0.3584], ["O", "4c", 0.1033, 0.7924, 0.874], ["O", "4c", 0.111, 0.4527, 0.6699], ["O", "4c", 0.1833, 0.9416, 0.6541], ["O", "4c", 0.1849, 0.148, 0.1585]], "relaxed_in": "r²SCAN", "starting_structure": "a calculated one from the Alexandria database"}, "ground_state": {"method": "r²SCAN", "program": "dft", "energy_above_hull_meV_per_atom": 0, "magnetic_order": "none"}, "notes_on_the_results": {"notes": ["The remaining notes are on the crystal's structure and ground state.", "Without spin–orbit coupling, a wide gap in r²SCAN of an oxide of Bi is typically within about 10% of the measured edge of absorption."]}, "run_times": {"this_property": ["r²SCAN single point with band energies, 5 runs (24 atoms, 30 k-points): from 17 s (bands at 57 k-points) to 78 s (bands at 320 k-points) on 16 vCPUs (AMD EPYC), summing to 4.7 min.", "r²SCAN single point with band energies (24 atoms, 30 k-points, bands at 5 k-points): 16 s on 4 vCPUs (AMD EPYC).", "BoltzTraP2, band interpolation and Boltzmann transport (24 atoms, 6 bands, 583 irreducible k-points): 23 s on 4 vCPUs (Intel Xeon).", "Together these used 78 vCPU-minutes."]}}